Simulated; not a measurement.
{"formula": "CaNi2PH", "space_group": "Cmcm", "property": "band gap", "method": {"name": "HSE06, without phonons or spin–orbit coupling", "program": "dft", "known_error": "In our tests HSE06 closed several narrow gaps, of up to 0.3 eV, and an optical one of 0.75 eV. A zero can also be false where the real crystal has a lower symmetry."}, "values": {"band_gap_eV": 0.0}, "structure": {"cell": {"a": 3.654, "b": 10.167, "c": 6.525}, "sites": [["Ca", "4c", 0, 0.4499, 0.25], ["Ni", "8f", 0, 0.172, 0.0583], ["P", "4c", 0, 0.7284, 0.25], ["H", "4a", 0, 0, 0]], "relaxed_in": "r²SCAN", "starting_structure": "a calculated one from the Alexandria database"}, "ground_state": {"method": "r²SCAN", "program": "dft", "energy_above_hull_meV_per_atom": 0, "band_gap_eV": 0.0, "magnetic_order": "none"}, "run_times": {"this_property": ["HSE06 single point with band energies (10 atoms, 144 k-points, bands at 6 k-points): 44 s on 16 vCPUs (Intel Xeon).", "HSE06 single point (10 atoms, 144 k-points): 26 s on 16 vCPUs (Intel Xeon).", "Together these used 19 vCPU-minutes."]}}